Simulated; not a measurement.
{"formula": "Sm2Ti2O5S2", "space_group": "I4/mmm", "property": "a lanthanide's 4f levels, the gap with them, and whether a valence holds", "method": {"name": "r²SCAN+U on the 4f shell, starting from the crystal as relaxed in r²SCAN", "program": "our DFT code", "settings": {"U": 5, "valence": 3}, "run_in": "r²SCAN+U, with Sm³⁺ and U = 5 eV", "in_general": "The crystal is recalculated, unmoved, with U on the 4f electrons, their spins usually parallel, without spin–orbit coupling or multiplets. Gaps are mostly too narrow: at U = 5 eV, EuO gets 0.3 eV in its measured cell, against 0.9 measured (Steeneken, arXiv:1203.6771), and less if relaxed without U. Trivalent ions' 4f levels lie too low against anions' states (empty ones by 1.5–2.5 eV in four oxides), widening Ce³⁺'s gaps. Our DFT code or VASP gives the states and their weights on the 4f shell, and our own scripts steer the shell to its valence and read the levels from those weights.", "caveats": ["This method tends to put a trivalent ion's 4f levels too low against an anion's states. At U = 5 eV, measured gaps put that error at 1.5 to 2.5 eV for the empty levels of four oxides. Filled levels seem at least as far off, and the error may be different beside other anions.", "The U of 5 eV was chosen here among published values, partly by the measured gaps of the lanthanides' sesquioxides, which may have included this crystal.", "Our PAW files hold the 4f electrons of Sm in the core, as those of a trivalent ion, so its 4f moments and levels are left out unless a method treats that shell by name."]}, "notes": ["Which orbitals are filled was chosen by a search in PBEsol+U, which doesn't prove that no filling is lower."], "values": {"band_gap_with_the_4f_electrons_by_r²SCAN+U_in_eV": 0.99, "position_of_the_highest_filled_4f_level_by_r²SCAN+U_in_eV": -4.5, "position_of_the_lowest_empty_4f_level_by_r²SCAN+U_in_eV": 1.6, "whether_the_4f_shell_keeps_its_valence_in_r²SCAN+U": true}, "structure": {"cell": {"a": 3.816, "c": 23.136}, "sites": [["Sm", "4e", 0, 0, 0.3344], ["Ti", "4e", 0, 0, 0.0776], ["O", "2a", 0, 0, 0], ["O", "8g", 0, 0.5, 0.0972], ["S", "4e", 0, 0, 0.2038]], "relaxed_in": "r²SCAN", "starting_structure": "a measured one from the Crystallography Open Database"}, "notes_on_the_results": {"notes": ["4f levels: our DFT code calculated the crystal again in r²SCAN+U, with U − J = 5 eV on Sm's 4f electrons, which are in the valence, without spin–orbit coupling and without moving an atom. It started Sm as Sm³⁺, 4f⁵, with all 4f spins parallel.", "The shell keeps that count. Its empty orbitals take 0.12 electrons more, by mixing with the neighbours' states.", "The highest filled 4f level is centred 4.5 eV below the top of the filled states that are less than half 4f, and the lowest empty one 1.6 eV above that top. This method tends to put a trivalent ion's 4f levels too low against an anion's states. At U = 5 eV, measured gaps put that error at 1.5 to 2.5 eV for the empty levels of four oxides. Filled levels seem at least as far off, and the error may be different beside other anions.", "Band gap with the 4f electrons: 0.99 eV, from states that are 1% 4f to states that are 0% 4f.", "The spin moment on Sm is 4.95 μB, and the net spin moment 10.00 μB per formula unit. By Hund's rules the free ion has an orbital moment too, which is left out here, and which opposes the spin, for J = 5/2 and gJ = 0.71 μB."]}, "run_times": {"this_calculation": ["Our DFT code, r²SCAN+U ground state and band edges, after a search of 4f occupations in PBEsol+U (11 atoms, 49 k-points, spin-polarised): 70 s on 16 vCPUs (Intel Xeon)."]}}